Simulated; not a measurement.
{"title": "A matched pair for the selective deposition of HfO₂: HfCl₄, with SiMe₃(NMe₂) as the inhibitor, on Cu(111) and on TiO₂", "precursor": "HfCl₄ [hafnium tetrachloride]", "inhibitor": "SiMe₃(NMe₂) [(dimethylamino)trimethylsilane]", "co-reactant": "H₂O [water]", "series": ["Selective deposition: HfCl₄ [hafnium tetrachloride], after each inhibitor, on two surfaces. The first is bare Cu(111), and the second is amorphous TiO₂ with 4.1 OH per nm²", "Selective deposition: HfCl₄ [hafnium tetrachloride], after SiMe₃(NMe₂) [(dimethylamino)trimethylsilane], on two surfaces. The first is bare Cu(111), and the second is each member in turn"], "method": "Plane-wave PAW DFT, on periodic slabs. Learned potentials quenched any glass and proposed the poses and paths, and r²SCAN+rVV10 refined the lowest, so it gives the structures, bond lengths and charges. The other functionals' energies are single points on those structures, with hybrids only where the slab has a gap. A lower pose or path may exist, and only a few sorts of first reaction were searched. On a layer those were up to three sorts at what is left of the surface, and one attack on the inhibitor.", "known_errors": "Such calculations failed our test of whether they predict a measured selectivity. A kinetic rule, which we fixed beforehand, turned their energies into a call of growth on one surface, on the other, or with no selectivity. It was right for 22 of 50 published cases (44%), where always saying “no selectivity” is right for 25. Of the 25 selective cases it got 6 and had 3 backwards, and it called 9 of the other 25 selective. Where all the functionals agreed it was right for 19 of 38. On 24 further cases it got 11, as does that same guess. This tests the slabs, the energies and that rule together, and says nothing of any one energy's accuracy. The simpler comparisons of rates that are given here weren't tested themselves, and neither they nor the methods' agreement should be read as a forecast of whether or where a film grows. Each surface is one small, ideal patch, which is taken to stay as it is. A rate is that of the most reactive site that was found, however scarce, so a face with few such sites can seem as reactive as one with many. Steps, grain boundaries, dirt, later reactions, the precursor's decomposition in the gas and the growth of nuclei are left out, so a ratio of first steps' rates isn't a film's selectivity. This method's transition states missed our check against measurements: r²SCAN+rVV10 put 18 of 19, mostly of small molecules on silicon and metals, lower against the gas than experiments do, and was off by 0.38 eV on average (76% of their mean size, or 3.7 decades in a rate at 250 °C), and rev-vdW-DF2 by 0.30 eV (59%). A second check judged r²SCAN+rVV10's mean errors by pass marks that we fixed beforehand. Its measurements are mostly of small molecules, and its desorptions mostly of weakly bound ones, near 200 K. The 55 free-energy barriers to desorption from metals were 22% off, mostly too high, which passes, but is no better than guessing one value for all (rev-vdW-DF2 was 30% off, mostly too low, and misses). Without Au and Ag r²SCAN+rVV10's error is 32%, which would miss. The 31 on bare oxides and graphite were 18% off, which passes (rev-vdW-DF2 was 29% off, and misses). The 20 prefactors of desorption were 1.5 decades off, mostly too high, which only just passes, but is no better than guessing one value for all. The 16 free-energy barriers to a first reaction on metals were 26% off, mostly too low, which misses (rev-vdW-DF2 was 26% off, mostly too low, and misses). The 14 free-energy barriers to a layer's decomposition on metals were 51% off, mostly too high, which misses, and is no better than guessing one value for all (rev-vdW-DF2 was 50% off, and misses). The worst was four times too high, in a perfect layer that left its fragments no free site, and 3 more layers gave no value. The 10 chances that a precursor reacts at a collision were 4.2 decades off, too high in 8, which misses, and is no better than guessing one value for all (rev-vdW-DF2 was 4.0 decades off, too high in 8, and misses). About half of those references are our estimates from the dose that saturates a face, whereas the calculation is for its best site. The 12 chances that H₂ or CH₄ reacts at a collision with a metal were 1.6 decades off, too high in 12, which passes (rev-vdW-DF2 was 1.0 decades off, too high in 10, and passes). The 43 full layers' densities were 27% off, which misses. On metals the outcome was right for 42 of 43 molecules that react on heating, and 18 of 27 that leave whole, which misses. Another 5 of its slowest cases hadn't ended. No rate was checked for a precursor of Mo, Ru or Hf, on a native oxide, or for any precursor on a layer.", "definitions": "Energies are electronic ones, in eV, with no zero-point term. A binding energy, a top and a reaction energy count from the surface and the molecule apart, and are negative where they lie lower. A reaction's top is its highest saddle, or what stands in for one, and its products may lie higher still. Its barrier is that top above the whole molecule's bound state, as it's given. No barrier was searched between that state and the gas or a path's start, so the desorption barrier is taken as the binding's size. A reaction's values are those of the site where its path was followed, and its product may lie lower at another. A table of the fastest reaction's rates takes each method's own fastest at each temperature. But on a layer each reaction's way in from the gas was followed too, and gives the top where it's the harder step. A layer's loss counts from the intact layer, with any co-reactant apart. It's that of one of the better-held molecules, so a weaker one may go sooner, and the last ones later. A method that has no value for it is given r²SCAN+rVV10's in the fates. Those and the uptakes are a freshly dosed layer's, before any co-reactant. A star marks what is bound to the surface, and ·H a molecule or ligand that has taken up a hydrogen.", "rates": {"about": "Rates are by transition-state theory, from each named method's energies on r²SCAN+rVV10's structures, with a value for each temperature. The spread is the range of the methods' logarithms. rev-vdW-DF2 and optB88-vdW are close kin, so their agreement shows little. Gases are ideal, with their translation, rigid rotation, symmetry number and spin. Calculated vibrations are r²SCAN+rVV10's harmonic ones, of the whole molecule and of the surface's light atoms that it engages. A small imaginary one counts as real, and any under 50 cm⁻¹ is raised to that. Estimated vibrations come from a rule of ours, which turns a gas's rigid motions into soft vibrations and is fitted to calculated ones, so their prefactors are only typical ones. On 919 calculated states, most of them outside that fit, it misses the free energy's thermal part by 12% on average (about 13-fold in a rate at 280 °C), and by far more with bulky ligands, so it's shifted to match a like calculated state where there is one. Every site is taken to cover 0.2 nm², to match the calculated one, to ignore its neighbours and to trap each molecule that strikes it while it's empty. Desorption follows from that by detailed balance. “At once” marks a constant over kT/h, about 10¹³ s⁻¹, where this theory fails and no spread is given. A reaction's rate is how fast an unreacted site is converted for good, if that were its only reaction. A product can fall back until its by-product leaves, or until a further step uses it up, which is assumed to take a second. Only the time that a site spends unreacted is counted, so a rate can exceed that step's. A reaction with no barrier, whose product lies below the bound molecule, is taken straight from the gas, with no wait as that molecule, so its rate is an upper limit. A layer's group that leaves as a molecule counts as lost only once it's in the gas. An H atom that splits off an arriving molecule on a metal is assumed not to return. The rate includes the wait for a molecule, so it can't exceed the collisions, and methods that all reach that limit may still differ on the barrier. Tunnelling, other conformers and a weakly bound molecule's free gliding are left out, so the spread isn't the whole error. These are single steps on an ideal face, and not rates of growth.", "celsius": [150, 250, 350], "pressures_Pa": {"precursor": 10, "inhibitor": 100, "co-reactant": 100}}, "surfaces": {"Cu(111)": {"is": "bare Cu(111)", "work_function_eV": {"r²SCAN+rVV10": 4.93}}, "TiO₂": {"is": "amorphous TiO₂ with 4.1 OH per nm²", "note": "This is one patch of 1.5 nm² of one glass, whose sites differ from each other and from other patches'. It has a hollow about 5 Å deep. In r²SCAN+rVV10 its three water molecules gain 1.35, 1.05 and 0.44 eV in turn, so the last is too weakly bound to stay even in moist air, and the second would probably desorb in a hot, dry reactor.", "slab's_band_edges_from_the_vacuum_eV": {"r²SCAN+rVV10": {"highest_filled": -7.82, "lowest_empty": -4.6}, "HSE06-D3(BJ)": {"highest_filled": -8.55, "lowest_empty": -4.15}}}}, "precursor_on_the_clean_surfaces": {"Cu(111)": {"cell": "0.88 nm², 64 atoms before the gas, 4×4 k-points and 510 eV", "whole_molecule": {"held_by": "4 bonds between its Hf and the face's Cu and 3 bonds between its Cl and the face's Cu", "shortest_distances_Å": {"its Hf to the face's Cu": 2.51, "its Cl to the face's Cu": 2.43}, "its_most_stretched_bond": "Hf–Cl, by 8%", "bader_charge_of_the_bound_molecule_e": -0.3, "binding_energy_eV": {"r²SCAN+rVV10": -1.24, "rev-vdW-DF2": -0.72, "optB88-vdW": -0.78, "spread": "0.52 eV (42%)"}, "vibrations": "calculated", "desorption": {"log10_prefactor_per_second_at_250_C": 16.5, "log10_rate_constant_per_second": {"r²SCAN+rVV10": [3.0, 5.6, 7.4], "rev-vdW-DF2": [9.2, 10.6, 11.6], "optB88-vdW": [8.5, 10.1, 11.1], "spread": [6.2, 5.0, 4.2]}}}, "fastest_reaction_by_r²SCAN+rVV10_at_250_C": {"equation": "HfCl₄ → HfCl₃* + Cl*", "doubts": ["Some of these results are doubtful; see the notes after them."], "sort": "scission of its Hf–Cl bond", "lengths_at_its_top_Å": {"Hf–Cl, parting": 2.95}, "bader_charge_of_the_gas's_atoms_at_its_end_e": -0.21, "reaction_energy_eV": {"r²SCAN+rVV10": -1.19, "rev-vdW-DF2": -0.71, "optB88-vdW": -0.77, "spread": "0.48 eV (40%)"}, "vibrations": "calculated", "log10_prefactor_per_second_at_250_C": 12.8, "notes_on_the_results": {"doubts": ["By r²SCAN+rVV10 at 250 °C its product mostly falls back, so its rate rests on the assumed further step, and would be higher if that is quicker, as when its parts move apart on the metal or one of them desorbs."]}}}, "TiO₂": {"cell": "1.46 nm², 117 atoms before the gas, 1×1 k-points and 540 eV", "whole_molecule": {"held_by": "2 bonds between its Hf and the face's O and 1 bond between its Cl and the face's Ti", "shortest_distances_Å": {"its Hf to the face's O": 2.14, "its Cl to the face's Ti": 2.54}, "its_most_stretched_bond": "Hf–Cl, by 15%", "bader_charge_of_the_bound_molecule_e": -0.06, "binding_energy_eV": {"r²SCAN+rVV10": -2.11, "rev-vdW-DF2": -1.74, "optB88-vdW": -1.96, "HSE06-D3(BJ)": -2.34, "ωB97M-V": -2.22, "spread": "0.60 eV (28%)"}, "vibrations": "calculated", "desorption": {"log10_prefactor_per_second_at_250_C": 17.7, "log10_rate_constant_per_second": {"r²SCAN+rVV10": [-6.1, -1.5, 1.5], "rev-vdW-DF2": [-1.6, 2.1, 4.6], "optB88-vdW": [-4.2, 0.0, 2.8], "HSE06-D3(BJ)": [-8.8, -3.7, -0.3], "ωB97M-V": [-7.3, -2.5, 0.7], "spread": [7.2, 5.8, 4.9]}}}, "fastest_reaction_by_r²SCAN+rVV10_at_250_C": {"equation": "O–H* + HfCl₄ → O–HfCl₃* + HCl", "sort": "exchange of its Cl with the face's O–H", "lengths_at_its_top_Å": {"O–H, parting": 1.42, "H–Cl, forming": 1.43, "Hf–O, forming": 2.1}, "reaction_energy_with_the_by_product_in_the_gas_eV": {"r²SCAN+rVV10": -1.1, "rev-vdW-DF2": -0.93, "optB88-vdW": -1.07, "HSE06-D3(BJ)": -1.35, "ωB97M-V": -1.19, "spread": "0.42 eV (38%)"}, "desorption_barrier_of_the_by_product_eV": {"r²SCAN+rVV10": 0.54, "rev-vdW-DF2": 0.43, "optB88-vdW": 0.53, "HSE06-D3(BJ)": 0.5, "ωB97M-V": 0.54, "spread": "0.11 eV (20%)"}, "vibrations": "calculated and estimated", "log10_prefactor_per_second_at_250_C": 13.0}, "other_reactions": [{"equation": "HfCl₄ → HfCl₃* + Cl*", "r²SCAN+rVV10": {"reaction_energy_eV": -1.79}, "notes_on_the_results": {"doubts": ["At 250 °C its product mostly falls back."]}}]}}, "inhibitor_on_the_clean_surfaces": {"Cu(111)": {"cell": "0.88 nm², 64 atoms before the gas, 4×4 k-points and 510 eV", "whole_molecule": {"held_by": "no bond or hydrogen bond, going by distances", "shortest_distances_Å": {"its N to the face's Cu": 2.36}, "its_most_stretched_bond": "Si–N, by 4%", "bader_charge_of_the_bound_molecule_e": 0.0, "binding_energy_eV": {"r²SCAN+rVV10": -0.93, "rev-vdW-DF2": -0.66, "optB88-vdW": -0.81, "spread": "0.27 eV (29%)"}, "vibrations": "calculated", "desorption": {"log10_prefactor_per_second_at_250_C": 18.0, "log10_rate_constant_per_second": {"r²SCAN+rVV10": [7.8, 9.7, 11.0], "rev-vdW-DF2": [11.0, 12.4, "at once"], "optB88-vdW": [9.2, 10.9, 12.0], "spread": [3.2, 2.7, null]}}}, "fastest_reaction_by_r²SCAN+rVV10_at_250_C": {"equation": "SiMe₃(NMe₂) → C₅H₁₄NSi* + H*, by C–H scission", "doubts": ["Some of these results are doubtful; see the notes after them."], "sort": "scission of one of its C–H bonds", "lengths_at_its_top_Å": {"C–H, parting": 2.1}, "bader_charge_of_the_gas's_atoms_at_its_end_e": -0.26, "reaction_energy_eV": {"r²SCAN+rVV10": -0.37, "rev-vdW-DF2": -0.09, "optB88-vdW": -0.17, "spread": "0.28 eV (76%)"}, "vibrations": "calculated", "log10_prefactor_per_second_at_250_C": 13.2, "notes_on_the_results": {"doubts": ["By r²SCAN+rVV10 at 250 °C its H could return within a second, so its rate holds only if that H is carried off."]}}, "other_reactions": [{"equation": "SiMe₃(NMe₂) → SiMe₃* + NMe₂*", "r²SCAN+rVV10": {"reaction_energy_eV": -0.45}}]}, "TiO₂": {"cell": "1.46 nm², 117 atoms before the gas, 1×1 k-points and 540 eV", "whole_molecule": {"held_by": "1 bond between its N and the face's Ti", "shortest_distances_Å": {"its N to the face's Ti": 2.36}, "its_most_stretched_bond": "Si–N, by 5%", "bader_charge_of_the_bound_molecule_e": 0.12, "binding_energy_eV": {"r²SCAN+rVV10": -1.22, "rev-vdW-DF2": -0.99, "optB88-vdW": -1.27, "HSE06-D3(BJ)": -1.28, "ωB97M-V": -1.29, "spread": "0.30 eV (25%)"}, "vibrations": "calculated", "desorption": {"log10_prefactor_per_second_at_250_C": 19.1, "log10_rate_constant_per_second": {"r²SCAN+rVV10": [6.2, 8.7, 10.4], "rev-vdW-DF2": [8.9, 10.9, 12.2], "optB88-vdW": [5.7, 8.3, 10.0], "HSE06-D3(BJ)": [5.5, 8.2, 9.9], "ωB97M-V": [5.4, 8.1, 9.8], "spread": [3.5, 2.8, 2.4]}}}, "fastest_reaction_by_r²SCAN+rVV10_at_250_C": {"equation": "O–H* + SiMe₃(NMe₂) → O–SiMe₃* + HNMe₂", "sort": "exchange of its NMe₂ with the face's O–H", "lengths_at_its_top_Å": {"O–H, parting": 1.97, "H–N, forming": 1.02, "Si–O, forming": 2.14}, "reaction_energy_with_the_by_product_in_the_gas_eV": {"r²SCAN+rVV10": -1.23, "rev-vdW-DF2": -1.14, "optB88-vdW": -1.32, "HSE06-D3(BJ)": -1.38, "spread": "0.24 eV (20%)"}, "desorption_barrier_of_the_by_product_eV": {"r²SCAN+rVV10": 0.4, "rev-vdW-DF2": 0.32, "optB88-vdW": 0.45, "HSE06-D3(BJ)": 0.39, "spread": "0.13 eV (32%)"}, "vibrations": "calculated", "log10_prefactor_per_second_at_250_C": 12.7}, "other_reactions": [{"equation": "SiMe₃(NMe₂) → SiC₅H₁₅N(H)*, with what it took from the face in brackets", "r²SCAN+rVV10": {"reaction_energy_eV": -1.56}, "notes_on_the_results": {"doubts": ["No barrier was found.", "At 250 °C its product mostly falls back."]}}, {"equation": "SiMe₃(NMe₂) → SiMe₃* + NMe₂*", "doubts": ["Some of these results are doubtful; see the notes after them."], "r²SCAN+rVV10": {"reaction_energy_eV": -1.31}, "notes_on_the_results": {"doubts": ["At 250 °C its product mostly falls back.", "Its reaction energy is that of a lower form of the product, to which no way was calculated."]}}]}}, "inhibitor_layers": {"Cu(111)": {"form": "a layer of SiC₅H₁₄N from SiMe₃(NMe₂), held by C–Cu bonds (SiMe₃(NMe₂) → SiC₅H₁₄N* + ½ H₂)", "height_Å": 6.2, "bonds_to_the_face": {"C–Cu": {"for_each_molecule": 1.5, "mean_Å": 2.17}, "N–Cu": {"for_each_molecule": 0.2, "mean_Å": 2.19}}, "share_of_the_face_hidden_from_above": 0.98, "widest_opening_from_above_Å": 0.5, "widest_opening_with_one_missing_Å": 5.2, "energy_of_adding_the_first_eV": {"r²SCAN+rVV10": -0.1, "rev-vdW-DF2": 0.21, "optB88-vdW": 0.15, "spread": "0.31 eV (310%)"}, "notes_on_the_results": {"doubts": ["By r²SCAN+rVV10 this form wouldn't be taken up in 100 s at 100 Pa and then stay for a second, between 100 and 300 °C, so the layer may not form.", "At 200 °C, with the inhibitor at 100 Pa and what it gives off at 0.1 Pa, this layer's free energy is about 2.2 eV a cell above that of the clean face, by r²SCAN+rVV10 and a lone molecule's thermal terms. So it would fill only with more of the inhibitor, or less of that gas."]}}, "TiO₂": {"form": "a layer of SiC₃H₉ from SiMe₃(NMe₂), held by Si–O bonds, in place of some of the face's H (SiMe₃(NMe₂) + H* → SiC₃H₉* + C₂H₇N)", "molecules_in_the_cell": 5, "molecules_per_nm2": 3.4, "height_Å": 3.5, "bonds_to_the_face": {"Si–O": {"for_each_molecule": 1.0, "mean_Å": 1.67}}, "share_of_the_face_hidden_from_above": 0.91, "widest_opening_from_above_Å": 1.5, "widest_opening_with_one_missing_Å": 3.0, "face's_protons_left_in_the_cell": {"O–H": 1}, "energy_of_adding_the_first_eV": {"r²SCAN+rVV10": -1.23, "rev-vdW-DF2": -1.14, "optB88-vdW": -1.32, "HSE06-D3(BJ)": -1.38, "ωB97M-V": -1.24, "spread": "0.24 eV (20%)"}, "loss_by_H₂O": {"equation": "C₃H₉OSi* + H₂O → C₃H₁₀OSi + OH*", "reaction_energy_with_the_by_product_in_the_gas_eV": {"r²SCAN+rVV10": 0.64, "rev-vdW-DF2": 0.63, "optB88-vdW": 0.82, "HSE06-D3(BJ)": 0.81, "ωB97M-V": 0.7, "spread": "0.19 eV (30%)"}, "vibrations": "calculated", "log10_rate_per_molecule_per_second": {"r²SCAN+rVV10": [-1.0, -0.5, -0.1], "rev-vdW-DF2": [-2.6, -1.7, -1.2], "optB88-vdW": [-2.0, -1.2, -0.7], "HSE06-D3(BJ)": [-3.6, -2.5, -1.8], "ωB97M-V": [-2.9, -2.0, -1.4], "spread": [2.6, 2.0, 1.7]}}}}, "precursor_on_a_full_layer": {"Cu(111)": "It wasn't calculated, since this layer isn't shown to stay at any of these temperatures, by any of the methods.", "TiO₂": {"cell": "1.46 nm², with 177 atoms in the slab and its layer, 1×1 k-points and a cutoff of 540 eV", "doubts": ["Some of these results are doubtful; see the notes after them."], "not_searched": ["The layer leaves no site for exchange of its Cl with the face's O–H.", "The clean face's reaction HfCl₄ → HfCl₃* + Cl* wasn't searched here."], "whole_molecule": {"held_by": "no bond or hydrogen bond, going by distances", "shortest_distances_Å": {"its Cl to an inhibitor's H": 2.83}, "height_of_its_Hf_above_the_undisturbed_layer's_highest_heavy_atom_Å": 1.0, "bader_charge_of_the_bound_molecule_e": 0.0, "binding_energy_eV": {"r²SCAN+rVV10": -0.44, "rev-vdW-DF2": -0.41, "optB88-vdW": -0.6, "HSE06-D3(BJ)": -0.57, "ωB97M-V": -0.5, "spread": "0.19 eV (43%)"}, "vibrations": "estimated", "desorption": {"log10_rate_constant_per_second": {"r²SCAN+rVV10": [12.6, "at once", "at once"], "rev-vdW-DF2": ["at once", "at once", "at once"], "optB88-vdW": [10.6, 11.8, 12.5], "HSE06-D3(BJ)": [11.0, 12.1, 12.8], "ωB97M-V": [11.9, 12.8, "at once"]}}}, "notes_on_the_results": {"doubts": ["The whole precursor also has a lower state between the inhibitors. In r²SCAN+rVV10 it lies at -1.66 eV from the gas, and a held structure on that way in at -0.02. The rates don't wait in it, and so may be too high where it's cool."]}}}, "precursor_on_a_layer_with_one_molecule_missing": {"Cu(111)": "It wasn't calculated, since this layer isn't shown to stay at any of these temperatures, by any of the methods.", "TiO₂": {"cell": "1.46 nm², with 165 atoms in the slab and its layer, 1×1 k-points and a cutoff of 540 eV", "doubts": ["Some of these results are doubtful; see the notes after them."], "not_searched": ["The clean face's reaction HfCl₄ → HfCl₃* + Cl* wasn't searched here."], "whole_molecule": {"held_by": "bonding of its Hf to the face's O and bonding of its Cl to the face's Ti", "shortest_distances_Å": {"its Cl to the face's Ti": 2.62, "its Hf to the face's O": 2.09}, "height_of_its_Hf_above_the_undisturbed_layer's_highest_heavy_atom_Å": -2.6, "bader_charge_of_the_bound_molecule_e": -0.1, "binding_energy_eV": {"r²SCAN+rVV10": -1.81, "rev-vdW-DF2": -1.34, "optB88-vdW": -1.61, "HSE06-D3(BJ)": -1.93, "ωB97M-V": -1.97, "spread": "0.63 eV (35%)"}, "vibrations": "estimated", "desorption": {"log10_prefactor_per_second_at_250_C": 18.5, "log10_rate_constant_per_second": {"r²SCAN+rVV10": [-3.1, 1.0, 3.8], "rev-vdW-DF2": [2.5, 5.6, 7.6], "optB88-vdW": [-0.7, 2.9, 5.4], "HSE06-D3(BJ)": [-4.6, -0.1, 2.8], "ωB97M-V": [-5.0, -0.5, 2.5], "spread": [7.5, 6.1, 5.1]}}}, "fastest_reaction_by_r²SCAN+rVV10_at_250_C": {"equation": "O–H* + HfCl₄ → O–HfCl₃* + HCl", "doubts": ["Some of these results are doubtful; see the notes after them."], "sort": "exchange of its Cl with the face's O–H", "lengths_at_its_top_Å": {"O–H, parting": 1.44, "H–Cl, forming": 1.4, "Hf–O, forming": 2.23}, "reaction_energy_with_the_by_product_in_the_gas_eV": {"r²SCAN+rVV10": -0.79, "rev-vdW-DF2": -0.55, "optB88-vdW": -0.73, "HSE06-D3(BJ)": -0.96, "ωB97M-V": -0.89, "spread": "0.41 eV (52%)"}, "desorption_barrier_of_the_by_product_eV": {"r²SCAN+rVV10": 0.27, "rev-vdW-DF2": 0.23, "optB88-vdW": 0.31, "HSE06-D3(BJ)": 0.26, "ωB97M-V": 0.26, "spread": "0.08 eV (30%)"}, "vibrations": "calculated and estimated", "log10_prefactor_per_second_at_250_C": 13.1, "notes_on_the_results": {"doubts": ["Other bonds changed too, or an inhibitor was pushed up, and the energies include that."]}}, "other_reactions": [{"equation": "O–[C₃H₉Si]* + HfCl₄ → O–HfCl₃* + [C₃H₉Si]Cl, where the inhibitor's group is in square brackets", "doubts": ["Some of these results are doubtful; see the notes after them."], "r²SCAN+rVV10": {"reaction_energy_with_the_by_product_in_the_gas_eV": 0.12}, "notes_on_the_results": {"doubts": ["Other bonds changed too, or an inhibitor was pushed up, and the energies include that."]}}], "notes_on_the_results": {"doubts": ["Other bonds changed too, or an inhibitor was pushed up, and the energies include that."]}}}, "comparison": {"about": "These are calculated steps on ideal slabs, and no forecast of whether or where a film grows, even where the methods agree. A rule that we built on such steps called 22 of 50 published cases of selective deposition rightly (44%), where always saying “no selectivity” gets 25. What follows comes from the same states as the rates above. The precursor's uptake is how often an empty site gains it for at least a second. Where the bound molecule stays that long, every collision is assumed to count, less any that a calculated saddle before that state turns back. Otherwise it's the collisions times the chance of its likeliest reaction that leaves its central atom there. It has a range where a product can fall back or carry that atom off, or where the whole molecule, if it ignored its neighbours, would fill most sites but leaves within a second, as the further step that uses that state up takes a second or no time. Where r²SCAN+rVV10 has a by-product leave within that second, its calculated exit is the further step, and gives no range. By our own criterion the inhibitor stays where a lone molecule takes the layer's form within 100 s at 100 Pa, and then can't return to the gas within a second. A form that loses an H to a metal, or an acidic one to a bare metallic nitride's N or a metal's adsorbed O (whose hop to the metal is assumed), stays instead unless it's over 0.2 eV uphill in free energy, with that H adsorbed or gone as H₂ at 0.1 Pa, and always where we lack the H's energy. The layer is then taken to be complete, unless heat removes one of its molecules, or takes one over the top of a scission on a metal (other than a β hydrogen's), within a second, which may only thin it, and the precursor then has no rate. Nor has it where a form that wouldn't last crosses such a top, or loses one of two fragments other than H, sooner than it returns to the gas. Otherwise, where no form stays the surface is taken to be clean, though a few molecules may still break there, and where only another form does, whose layer wasn't calculated, the precursor has no rate. A layer is full by our own cut-off on what a further molecule gains, and a missing molecule's site is as it was before the inhibitor came. Further bonds, cross-links and reactions of a molecule's leftover ligands are left out, and only a few sorts of loss were searched. A form that has given off a by-product is assumed not to return, though on a hydroxylated oxide it might, by taking a neighbouring OH's proton.", "the_inhibitor's_fate": {"Cu(111)": {"r²SCAN+rVV10": ["doesn't stay", "doesn't stay", "doesn't stay"], "rev-vdW-DF2": ["doesn't stay", "doesn't stay", "doesn't stay"], "optB88-vdW": ["doesn't stay", "doesn't stay", "doesn't stay"]}, "TiO₂": {"note": "These leave out its decomposition, which has no calculated rate.", "r²SCAN+rVV10": ["stays", "stays", "stays"], "rev-vdW-DF2": ["stays", "stays", "stays"], "optB88-vdW": ["stays", "stays", "stays"], "HSE06-D3(BJ)": ["stays", "stays", "stays"]}}, "log10_of_the_precursor's_uptake_on_Cu(111)_over_that_on_TiO₂": {"without the inhibitor": {"r²SCAN+rVV10": ["-3.0 to 0.0", "-5.5 to 0.0", "-7.2 to 0.0"], "rev-vdW-DF2": ["-8.8 to 0.0", "-10.2 to 0.0", "-11.1 to -0.1"], "optB88-vdW": ["-8.1 to 0.0", "-9.6 to 0.0", "-10.6 to 0.0"], "spread": [5.8, 4.7, 3.9]}}, "at_250_C": {"the inhibitor": "By r²SCAN+rVV10, on Cu(111) the inhibitor doesn't stay, and on TiO₂ it stays. On TiO₂ H₂O removes a better-held molecule of the layer in about 10^0 s (C₃H₉OSi* + H₂O → C₃H₁₀OSi + OH*, +0.6 eV). What that leaves can differ from the calculated gap. On TiO₂ no rate is given for the layer's loss by heat.", "without the inhibitor": "By r²SCAN+rVV10, on Cu(111) the precursor is taken up by reacting (HfCl₄ → HfCl₃* + Cl*), at about 10^-1 s⁻¹, or at about 10^4 s⁻¹ if that product, which can fall back, is used up at once. On TiO₂ the precursor binds by 2.1 eV and stays, and is assumed to be taken up at every collision, which is an upper limit, as any barrier on its way in is left out. Its calculated uptake is left undecided between the two by all 3 methods."}}, "run_times": {"about": "Measured hours of all the calculations that this pair draws on, most of which other records share. A card is a GPU.", "programs": ["dft", "dft", "PET-MAD-S 1.6.0", "simple-dftd3 1.7"], "r²SCAN+rVV10": {"core_hours": 717.5}, "rev-vdW-DF2": {"core_hours": 62.06}, "optB88-vdW": {"core_hours": 60.41}, "HSE06-D3(BJ)": {"core_hours": 11.78, "card_hours": 0.29}, "ωB97M-V": {"core_hours": 45.9, "card_hours": 0.61}, "searches, and other runs": {"core_hours": 483.65, "card_hours": 0.22}}}